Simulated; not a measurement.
{"formula": "Cu2GaAlSe2S2", "space_group": "C2", "property": "point defect", "of": {"defect": "Si on Al's site"}, "method": {"name": "r²SCAN supercell at one k-point, searched from several starting structures in PBEsol, corrected for its size, and set against HSE06's band edges", "program": "VASP 6.6.1, with our DFT code for the band edges and the permittivity, and pydefect 0.10.1 for the correction"}, "notes": ["Charges from +1 to −1 were calculated, in a supercell of 48 atoms whose images lie 10.2 Å apart. There, at one mean-value k-point, away from Γ, VASP relaxed twelve defect structures with PBEsol, and then, with r²SCAN, the best at each charge that the defect held. A relaxation stops, often at its first step in the second functional, once it is predicted to gain under 4 meV more in the first or 8 meV in the second, and that gain is counted. One that runs out of steps may have up to 50 meV left. The size correction (after Kumagai and Oba) uses a static permittivity of 9.2 to 9.9 by axis.", "Only the nearest neighbours are listed, so longer bonds may be left out.", "The remaining notes are on the crystal's structure and ground state.", "r²SCAN puts Cu's and Ag's filled d levels too high, so such a compound's gap is typically 0.6 to 1.1 eV too narrow, and can close."], "structure": {"cell": {"a": 7.705, "b": 10.788, "c": 5.462, "beta": 135.1}, "sites": [["Cu", "2a", 0, 0, 0], ["Cu", "2b", 0, 0.2795, 0.5], ["Ga", "2a", 0, 0.5131, 0], ["Al", "2b", 0, 0.7711, 0.5], ["Se", "4c", 0.2442, 0.1417, 0.9971], ["S", "4c", 0.249, 0.8897, 0.5072]], "relaxed_in": "r²SCAN", "starting_structure": "a calculated one from the Materials Project"}, "values": {"host_band_gap_eV": 2.17, "stable_charges": [1, -1], "further_charges_may_be_stable": true, "transition_levels": [{"charges": "+1/-1", "above_valence_band_eV": 2.01, "below_conduction_band_eV": 0.16}], "formation_energy_with_fermi_level_at_valence_band_top_eV": {"+1": -0.49, "0": 1.55, "-1": 3.54}, "formation_energy_with_fermi_level_in_mid_gap_eV": 0.6, "growth_for_these_energies": {"favours_the_defect": "most", "chemical_potentials_from_elements_at_0_K_eV": {"Si": -0.28, "Al": -1.86}, "in_equilibrium_with": ["the phases into which the crystal would decompose, in its place", "solid CuAlS₂ from the Materials Project", "solid Cu₄Si from our own calculations", "solid SiS₂ from the Materials Project", "solid Cu₅Si₂S₇ (structure by analogy)"]}, "capture_of_a_carrier": {"charge_before": -1, "captures": "hole", "zero_phonon_line_eV": 1.99, "relaxation_energy_eV": 0.78, "mean_phonon_energy_meV": null, "huang_rhys_factor": null, "classical_barrier_to_nonradiative_capture_eV": null, "emission_peak_if_radiative_eV": 1.21, "emission_width_at_300_K_eV": 0.48}}, "ground_state": {"method": "r²SCAN", "program": "our DFT code", "energy_above_hull_meV_per_atom": 30, "magnetic_order": "none"}, "notes_on_the_results": {"notes": ["Aligned by the mean electrostatic potential, HSE06's valence-band top lies 0.70 eV below r²SCAN's, and its conduction-band bottom 0.13 eV above r²SCAN's, whose gap is 1.34 eV with the supercell's settings. Unless it is said below, a deep level stays put while those edges move, so its depth changes by that edge's shift.", "The level (+1/−1) takes more than one electron at once, but there the charge 0 lies 0.02 eV higher, so near that a negative U isn't shown.", "At a charge of +1, it has 2 S at 2.19 Å and 2 Se at 2.31 Å, where Al had 2 S at 2.28 Å and 2 Se at 2.39 Å. At a charge of −1, it has 1 S at 2.33 Å, 2 Se at 2.42 to 2.48 Å and 2 Cu at 2.70 to 2.76 Å, where Al had 2 S at 2.28 Å and 2 Se at 2.39 Å (of which 1 S is now 3.77 Å away), and lies 1.6 Å off the site.", "These energies put the crystal 30 meV per atom above its competing phases of other formulas, which is within the functional's error, so it is taken as level with them, which narrows the chemical potentials' range or fixes them.", "At a charge of −1 the defect can capture a hole from the valence-band top, which frees 1.99 eV. The atoms then rearrange, by 9.4 amu^½ Å in mass-weighted distance, and give 0.78 eV to phonons, so the emission peaks at 1.21 eV. Of that relaxation, 0.05 eV is the correction for the cell's size, mostly for the ions' polarisation beyond it. The motion and its forces are only those within the cell. An atom moves by 1.5 Å or more, so that distance is too long if a like site lies nearer. By the forces that set off that motion, the phonons' mean energy is 14 meV, and so the Huang–Rhys factor is 55. That makes the band 0.25 eV wide at half its height in the cold, and 0.48 eV at 300 K. The two states' parabolas cross 0.47 eV up, which is the classical barrier to capture without light. Any error in HSE06's gap passes into these energies. This capture is at the level (0/−1), 1.99 eV above the valence-band top and 0.18 eV below the conduction-band bottom. That isn't among the levels above, since the state at a charge of 0 misses being stable by 0.02 eV where it comes nearest. In that state, with one unpaired electron and 61% of the atoms' spin on one Si, one Se and one S, it has 2 S at 2.28 to 2.33 Å and 2 Se at 2.41 to 2.45 Å, where Al had 2 S at 2.28 Å and 2 Se at 2.39 Å. One pair of parabolas doesn't describe so long a move, so the phonons' energy, the Huang–Rhys factor and the barrier can't be trusted. In our tests in GaN, this method's emission peaks were 0.15 to 0.9 eV too low.", "With the Fermi level less than 0.49 eV above the valence-band top its energy is below zero, so it would form until it had pushed the Fermi level back."], "on_the_method": {"known_error": "Twenty donors' levels were 0.15 eV from measured ones on average, but the seven deeper than 0.1 eV were 0.4 off and the worst 1.4; formation energies were 0.5 eV off for Schottky and Frenkel pairs, nearly all in halides, and a like calculation of neutral oxygen vacancies was 0.8 eV off."}}, "run_times": {"this_property": ["Our DFT code, r²SCAN single point (8 atoms, 75 k-points): 11 s on 4 vCPUs (Intel Xeon 6975P-C).", "Our DFT code, HSE06 single point with band energies (8 atoms, 112 k-points, bands at 3 k-points): 2.0 min on 16 vCPUs (AMD EPYC).", "Our DFT code, r²SCAN single point with band energies (8 atoms, 128 k-points, bands at 4 k-points): 14 s on 4 vCPUs (AMD EPYC).", "Our DFT code, r²SCAN DFPT Γ-point phonons, permittivity and Born charges with their ground state (8 atoms, 128 k-points, further k-points of its own for the field's response): 93 s on 16 vCPUs (AMD EPYC).", "pydefect, finite-size charge corrections, 13 runs: 2 to 3 s each on 4 vCPUs (AMD EPYC), summing to 34 s.", "Its runs, timed or not, include those on the perfect crystal, and any on an element, but not those behind its hull of competing phases."]}}